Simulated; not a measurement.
{"formula": "KInAs2O7", "space_group": "P-1", "property": "orbital make-up of the electronic states", "method": {"name": "r²SCAN, with Löwdin's projections of the states", "program": "our DFT code", "known_error": "In our tests on 61 crystals, our DFT code and VASP agreed within 0.05 eV on a centre and 1 point on a share nine times in ten, but another choice of orbitals often changes a share by 10 to 60% of itself, and typically moves a centre by 0.1 eV, or by 0.3 for an early metal's d and 0.7 for a metal's p."}, "notes": ["Our DFT code projects the states on free atoms' orbitals, made orthogonal by Löwdin's method, and our own script averages over energy, so counts and shares are approximate.", "A shell's centre is the mean energy of the middle 80% of its filled states, over all its element's atoms, and its marks are the means around their 10% and 90% points. Its count includes its share of the bonds, so a formally empty shell has one too.", "What a shell has below the lowest energy that is counted, as in the 2s bands of N, O and F, is left out, so its count can be short.", "Energies are from the valence-band top, and states are counted down to −12 eV, or −17 for K 3p, In 5s and As 4s. A shell may have gaps between its marks, so its centre is a mean and needn't be a level. Weight in a distant band can pull a mark far out, and the centre too.", "The shares of the highest filled and the lowest empty state are means over any states that are degenerate with them. Those within 0.3 eV can differ, since a flatter band nearby can outweigh that state.", "These states are calculated without spin–orbit coupling, which would split In 5p.", "The remaining notes are on the crystal's structure and ground state.", "The gap in r²SCAN is typically 20 to 30% too narrow, by our tests."], "caution": "Some of these results are doubtful; see the notes after them.", "values": {"filled_shells": {"K 3p": {"electrons_per_atom": 6.0, "centre_eV": -10.72, "lower_mark_eV": -10.8, "upper_mark_eV": -10.7}, "In 5s": {"electrons_per_atom": 0.5, "centre_eV": -5.29, "lower_mark_eV": -8.1, "upper_mark_eV": -2.4}, "In 5p": {"electrons_per_atom": 0.7, "centre_eV": -3.64, "lower_mark_eV": -6.8, "upper_mark_eV": -1.4}, "As 4s": {"electrons_per_atom": 0.5, "centre_eV": -8.24, "lower_mark_eV": -9.8, "upper_mark_eV": -6.2}, "As 4p": {"electrons_per_atom": 1.2, "centre_eV": -4.36, "lower_mark_eV": -6.4, "upper_mark_eV": -2.2}, "O 2p": {"electrons_per_atom": 4.9, "centre_eV": -2.02, "lower_mark_eV": -5.6, "upper_mark_eV": -0.4}}, "shares_within_0.3_eV_of_the_valence_band_top_percent": {"O 2p": 98, "the rest": 2}, "shares_within_0.3_eV_of_the_conduction_band_bottom_percent": {"O 2p": 20, "In 5s": 19, "As 4s": 17, "In 5p": 1, "As 4p": 1, "the rest": 43}, "shares_of_the_highest_filled_state_percent": {"O 2p": 98, "As 4p": 1, "the rest": 2}, "shares_of_the_lowest_empty_state_percent": {"In 5s": 18, "O 2p": 17, "As 4s": 16, "the rest": 47}}, "structure": {"cell": {"a": 7.729, "b": 8.57, "c": 10.51, "alpha": 88.49, "beta": 89.78, "gamma": 73.97}, "sites": [["K", "2i", 0.1547, 0.457, 0.1759], ["K", "2i", 0.1819, 0.9399, 0.3234], ["In", "2i", 0.2338, 0.7391, 0.908], ["In", "2i", 0.2349, 0.2301, 0.6008], ["As", "2i", 0.1227, 0.6687, 0.6062], ["As", "2i", 0.1617, 0.1482, 0.927], ["As", "2i", 0.4396, 0.3262, 0.8533], ["As", "2i", 0.4513, 0.7943, 0.6348], ["O", "2i", 0.0116, 0.2913, 0.0057], ["O", "2i", 0.0118, 0.7817, 0.4841], ["O", "2i", 0.0674, 0.7803, 0.7373], ["O", "2i", 0.0941, 0.4844, 0.6229], ["O", "2i", 0.1097, 0.1664, 0.772], ["O", "2i", 0.1922, 0.9651, -0.0051], ["O", "2i", 0.2683, 0.4923, 0.8648], ["O", "2i", 0.3345, 0.2661, 0.4144], ["O", "2i", 0.3323, 0.97, 0.5688], ["O", "2i", 0.3522, 0.6473, 0.5755], ["O", "2i", 0.366, 0.6553, 0.0907], ["O", "2i", 0.3731, 0.1839, 0.9516], ["O", "2i", 0.4543, 0.7734, 0.7939], ["O", "2i", 0.4658, 0.2484, 0.7069]], "relaxed_in": "r²SCAN", "starting_structure": "a calculated one from the Materials Cloud three-dimensional crystals database, as copied in the data set Massive Atomic Diversity"}, "ground_state": {"method": "r²SCAN", "program": "our DFT code", "energy_above_hull_meV_per_atom": 0, "magnetic_order": "none"}, "notes_on_the_results": {"notes": ["The highest energy at which K 3p holds most of the states is −10.63 eV, and the next band begins 1.30 eV above that.", "The rest of the states lies in shells that aren't named, such as most elements' outer s, or in no orbital, as between the atoms. At the conduction-band bottom it is so large that the named shells are a poor description. Most metals' empty p shells aren't projected on, so their neighbours' counts and shares take in part of that weight."]}, "run_times": {"this_property": ["Our DFT code, r²SCAN single point with density of states (44 atoms, 36 k-points, 336-point k-mesh for the density of states): 3.7 min on 16 vCPUs (AMD EPYC)."]}}